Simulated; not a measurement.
{"formula": "Y3Mg2Zn", "space_group": "P4/mmm", "property": "orbital make-up of the electronic states", "method": {"name": "r²SCAN, with Löwdin's projections of the states", "program": "our DFT code", "known_error": "In our tests on 61 crystals, our DFT code and VASP agreed within 0.05 eV on a centre and 1 point on a share nine times in ten, but another choice of orbitals often changes a share by 10 to 60% of itself, and typically moves a centre by 0.1 eV, or by 0.3 for an early metal's d and 0.7 for a metal's p."}, "notes": ["Our DFT code projects the states on free atoms' orbitals, made orthogonal by Löwdin's method, and our own script averages over energy, so counts and shares are approximate.", "A shell's centre is the mean energy of the middle 80% of its filled states, over all its element's atoms, and its marks are the means around their 10% and 90% points. Its count includes its share of the bonds, so a formally empty shell has one too.", "In our tests against measurement (in arXiv:1505.05245 and arXiv:2007.11150), r²SCAN put the d states of Zn and Cd 1.6 to 3.2 eV too high.", "Energies are from the Fermi level, and states are counted down to −17 eV. A shell may have gaps between its marks, so its centre is a mean and needn't be a level. Weight in a distant band can pull a mark far out, and the centre too.", "Densities of states are of both spins, and are converged to about 5%, except beside narrow peaks and in dips. Those at the Fermi level are averaged over about 0.1 eV, so beside a steep edge they take in its tail.", "The rest of the states lies in shells that aren't named, such as most elements' outer s, or in no orbital, as between the atoms. Most metals' empty p shells aren't projected on, so their neighbours' counts and shares take in part of that weight.", "The d shell of Y is wide enough to take in part of the neighbours' states, so its weight in the filled states and at the Fermi level can be too high."], "caution": "The crystal's structure or ground state is in some doubt; see the notes after the results.", "values": {"filled_shells": {"Y 4d": {"electrons_per_atom": 2.5, "centre_eV": -1.26, "lower_mark_eV": -3.4, "upper_mark_eV": -0.2}, "Zn 3d": {"electrons_per_atom": 9.9, "centre_eV": -7.11, "lower_mark_eV": -7.2, "upper_mark_eV": -7.0}}, "states_at_the_fermi_level_per_eV_per_atom": 0.81, "mean_states_per_eV_per_atom_in_ranges_from_the_fermi_level": {"−1.5 to 0 eV": 0.78, "−0.3 to 0 eV": 0.93, "0 to 0.3 eV": 0.78, "0 to 1.5 eV": 0.78}, "shares_at_the_fermi_level_percent": {"Y 4d": 76, "the rest": 24}, "states_at_the_fermi_level_per_eV_per_atom_of_its_element": {"Y 4d": 1.22, "Zn 3d": 0.024}}, "structure": {"cell": {"a": 3.671, "c": 11.553}, "sites": [["Y", "1a", 0, 0, 0], ["Y", "2g", 0, 0, 0.3532], ["Mg", "2h", 0.5, 0.5, 0.1734], ["Zn", "1d", 0.5, 0.5, 0.5]], "relaxed_in": "r²SCAN", "starting_structure": "a calculated one from the Alexandria database"}, "ground_state": {"method": "r²SCAN", "program": "our DFT code", "energy_above_hull_meV_per_atom": 6, "magnetic_order": "ferromagnetic", "kind_of_order_is_decided_in_this_method": false}, "notes_on_the_results": {"notes": ["Within 1.5 eV of the Fermi level the density of states, per eV and atom and averaged over about 0.1 eV, is highest (1.05) at +1.10 eV. Within 1.5 eV of the Fermi level it is lowest (0.38) at +0.70 eV.", "The remaining notes are on the crystal's structure and ground state.", "DFT often gives a metal weak moments that the real one lacks, so this one's may not be real."]}, "run_times": {"this_property": ["Our DFT code, r²SCAN single point with density of states, 2 runs (6 atoms, 1,944-point k-mesh for the density of states, spin-polarised): 70 s (1,125 k-points) and 73 s (300 k-points) on 16 vCPUs (AMD EPYC)."]}}